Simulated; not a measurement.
{"formula": "ZrHg3", "space_group": "Pm-3m", "property": "relaxed structure and formation energy", "method": {"name": "r²SCAN", "program": "our DFT code", "known_error": "On alloys and other crystals with few anions or none in our tests, it missed measured formation enthalpies by 0.05 eV per atom and volumes by 1.5% on average. Its competing phases and elements may have used one too. Put on one zero, their energies agreed within 0.13 meV per atom in nine of ten, but about one magnetic run in fifty ended in another state."}, "notes": ["A learned potential took the relaxation's first steps, and DFT finished it. No distortion of lower symmetry was looked for, except any that an order of spins or orbitals brings, so the crystal may be unstable against one.", "The values with spin–orbit coupling rest on a further run, with no atom moved. All the others leave it out. In our tests on six compounds, our DFT code and VASP differed by 0.01 eV per atom on average in the coupling's effect on the formation energy.", "The hull is built from a list of measured and predicted phases of these elements, in the same method. Most of those were relaxed by a learned potential and then loosely by DFT, which in a few left the potential's cell as it was.", "In our tests the cohesive energies of 22 transition metals missed by 0.4 eV per atom on average, and a compound carries its elements' errors in proportion.", "The states at the Fermi level are averaged over about 0.1 eV.", "This is the lowest state found from six collinear starts."], "caution": "Some of these results are doubtful; see the notes after them.", "values": {"formation_energy_eV_per_atom": -0.117, "energy_above_hull_meV_per_atom": 6, "cohesive_energy_eV_per_atom": 1.89, "band_gap_eV": 0.0, "states_at_fermi_level_per_eV_per_atom": 0.81, "unenhanced_sommerfeld_coefficient_mJ_per_K2_per_mol_of_atoms": 1.9, "density_g_per_cm3": 13.43, "volume_Å3_per_atom": 21.42, "magnetic_order": "none", "formation_energy_with_spin_orbit_eV_per_atom": -0.178, "band_gap_with_spin_orbit_eV": 0.0, "states_at_fermi_level_with_spin_orbit_per_eV_per_atom": 0.8, "dimensions_of_bonding": 3, "is_polar": false, "nearest_neighbours_Å": {"Zr–Hg": 3.12}, "neighbours": {"Zr": "12 Hg at 3.12 Å [cuboctahedron]", "Hg": "4 Zr at 3.12 Å and 8 Hg at 3.12 Å [cuboctahedron]"}, "lowest_mixture_of_other_formulas": [{"formula": "ZrHg", "space_group": "P4/mmm", "share_of_atoms": 0.5, "formation_energy_eV_per_atom": -0.245, "structure_is_from": "the Materials Project"}, {"formula": "Hg", "share_of_atoms": 0.5}], "energy_above_that_mixture_meV_per_atom": 6}, "measured": ["Measured at an unlisted temperature: a = 4.365 Å (Transactions of the American Institute of Mining, Metallurgical and Petroleum Engineers 200, 219, 1954; COD 1522700). The relaxed volume is 3.0% larger.", "Measured: band gap 0 eV (a metal, no gap).", "Measured: volume 20.79 Å³/atom (diffraction)."], "structure": {"cell": {"a": 4.409}, "sites": [["Zr", "1a", 0, 0, 0], ["Hg", "3c", 0, 0.5, 0.5]], "relaxed_in": "r²SCAN", "before_relaxation": {"source": "a measured one from the Crystallography Open Database", "space_group": "Pm-3m", "cell": {"a": 4.365}, "sites": [["Zr", "1a", 0, 0, 0], ["Hg", "3c", 0, 0.5, 0.5]]}}, "notes_on_the_results": {"notes": ["The formation energy is relative to ω-Zr (lower in r²SCAN than its usual form) and solid Hg.", "Learned potentials relaxed some other structures of this formula and put them higher, and DFT didn't calculate them, so one may still be lower. The nearest is in space group P6_3/mmc, and is estimated to lie about 10 meV per atom higher.", "The relaxed crystal is itself among the listed phases, one from the Materials Project, and the Materials Project or the COD lists a sample in its space group."]}, "run_times": {"relaxation_and_ground_state": ["Our DFT code, r²SCAN single point, 11 runs: from 4 s (4 atoms, 5×5×5 k-mesh, spin-polarised) to 21 s (8 atoms, 11×11×11 k-mesh, spin-polarised) on 4 vCPUs (AMD EPYC), summing to 89 s.", "Our DFT code, r²SCAN relaxation, 4 runs (4 atoms, 4 steps): from 9 s (2,662 k-points) to 12 s (500 k-points, spin-polarised) on 4 vCPUs (AMD EPYC), summing to 43 s.", "Our DFT code, r²SCAN single point with band energies (4 atoms, 500 k-points, bands at 118 k-points): 5 s on 4 vCPUs (AMD EPYC).", "Our DFT code, r²SCAN single point with density of states (4 atoms, 1,458 k-points): 5 s on 4 vCPUs (AMD EPYC).", "Our DFT code, r²SCAN+SOC single point with density of states (4 atoms, 1,458 k-points): 14 s on 16 vCPUs (AMD EPYC).", "Together these used 13 vCPU-minutes."]}}